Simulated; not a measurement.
{"formula": "Ra2LaCu2CoO7", "space_group": "Pmmm", "property": "altermagnetism and spin splitting", "method": {"name": "r²SCAN+U (U = 3 eV on Cu and 2.3 eV on Co)", "program": "dft", "known_error": "Its classing of a given order agreed with a second analysis for all 137 antiferromagnets in our tests, so it is as sure as the calculated order and structure."}, "notes": ["In the calculated order, spins are opposed in all of the Cu–Cu pairs at 3.52 Å and in all of the Co–Co pairs at 3.94 Å. The real crystal's pattern can be another.", "The values leave out spin–orbit coupling.", "The remaining notes are on the crystal's structure and ground state.", "Nearly all the compounds of Ra from which the hull is built are copies of like elements' compounds, so a missing competing phase is likelier than usual.", "In our tests on ten oxides and oxychlorides of divalent Cu, the gap in r²SCAN with a U missed measured ones by 0.4 eV on average, and was from 1.0 too narrow to 0.4 too wide.", "r²SCAN+U can choose the wrong magnetic order, or give one to a crystal that really has none.", "Where Cu is beyond divalent, the gap and the moments can be false: r²SCAN with a U gave both to LaCuO₃, whose films are paramagnetic metals (Wang et al., arXiv:2504.07369, 2025)."], "structure": {"cell": {"a": 3.965, "b": 3.936, "c": 12.092}, "sites": [["Ra", "2q", 0, 0, 0.3168], ["La", "1a", 0, 0, 0], ["Cu", "2t", 0.5, 0.5, 0.1457], ["Co", "1h", 0.5, 0.5, 0.5], ["O", "1d", 0.5, 0, 0.5], ["O", "2r", 0, 0.5, 0.1305], ["O", "2s", 0.5, 0, 0.1285], ["O", "2t", 0.5, 0.5, 0.3519]], "relaxed_in": "r²SCAN+U (U = 3 eV on Cu and 2.3 eV on Co)", "starting_structure": "a guess, made by putting other elements into another crystal's structure, with its cell estimated from like compounds, by learned potentials and a fit to DFT's volumes"}, "values": {"is_altermagnet": false, "largest_spin_moment_within_a_sphere_μB": 1.7}, "ground_state": {"method": "r²SCAN+U", "program": "dft", "energy_above_hull_meV_per_atom": 29, "magnetic_order": "antiferromagnetic"}, "notes_on_the_results": {"notes": ["It isn't an altermagnet, since a translation takes one spin's atoms to the other's, which makes the two spins' bands the same at every k-point. None of the orders that were searched is one."]}}